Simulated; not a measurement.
{"formula": "CaMg(CO3)2", "space_group": "R-3", "property": "point defect", "of": {"defect": "interstitial H"}, "method": {"name": "DD-RSH-CAM supercell at one k-point, with the atoms held where r²SCAN left them after a search in PBEsol, and corrected for its size", "program": "VASP 6.6.1, with our DFT code for the band gap and the permittivities, and pydefect 0.10.1 for the correction", "known_error": "Hydrogen's levels were 0.13 eV from measured ones on average in eight semiconductors, though in wide gaps it came out deep where a shallow state is also seen."}, "notes": ["Charges from +1 to −3 were calculated, in a supercell of 80 atoms whose images lie 9.6 Å apart. There, at one mean-value k-point, away from Γ, VASP relaxed 16 defect structures with PBEsol, and then, with r²SCAN, the best at each charge that the defect held. A relaxation stops, often at its first step in the second functional, once it is predicted to gain under 4 meV more in the first or 8 meV in the second, and that gain is counted. One that runs out of steps may have up to 50 meV left. The size correction (after Kumagai and Oba) uses a static permittivity of 6.4 to 8.0 by axis.", "VASP then ran DD-RSH-CAM on four of the defect's structures and on the perfect cell, with the atoms held. Those are the states that were stable in r²SCAN or might become so, and the hybrid hasn't tested any other charge. The valence-band top is the perfect cell's highest level, moved by r²SCAN's step from its k-point to the true top, and the gap of 10.2 eV is DD-RSH-CAM's by our DFT code. DD-RSH-CAM's share of exact exchange falls from 100% at short range to 38% at long range, which is the inverse of the crystal's electronic permittivity, and is half way between at 0.3 Å.", "The study in r²SCAN has these doubts. A charge more negative than −1 would be unusual for this defect, and isn't counted. Its last electrons may be trapped on the host's atoms beside it. Whether a charge more negative than −1 is stable isn't known, since that turns on an energy that this method can't give. The hybrid ran only on its structures, so a level beside a charge of −2 isn't settled here either.", "Only its likeliest places were calculated, so a lower one may have been missed. Only the nearest neighbours are listed, so longer bonds may be left out.", "In our tests on nine oxides of Zn, Cd or main-group metals, DD-RSH-CAM's gap was always wider than the measured one, by 0.7 eV on average. So this gap may be too wide, and levels may lie nearer one edge or both than is given.", "The remaining notes are on the crystal's structure and ground state.", "The gap in r²SCAN is typically 20 to 30% too narrow, by our tests."], "caution": "Some of these results are doubtful; see the notes after them.", "values": {"host_band_gap_eV": 10.23, "stable_charges": null, "transition_levels": [{"charges": "+1/-1", "above_valence_band_eV": null, "below_conduction_band_eV": null}]}, "structure": {"cell": {"a": 4.81, "c": 15.937}, "sites": [["Ca", "3a", 0, 0, 0], ["Mg", "3b", 0, 0, 0.5], ["C", "6c", 0, 0, 0.2427], ["O", "18f", 0.0342, 0.2826, 0.2437]], "relaxed_in": "r²SCAN", "starting_structure": "a measured one from the Crystallography Open Database"}, "ground_state": {"method": "r²SCAN", "program": "our DFT code", "energy_above_hull_meV_per_atom": 0, "magnetic_order": "none"}, "notes_on_the_results": {"notes": ["As the Fermi level rises through the gap, the defect's charge seems to go from +1 to −1, then −2, then −3. (+1/−1) isn't settled: at a charge of 0, its electron might trap itself in so polar a crystal, and no distortion that would trap it was calculated. Whatever that state's energy, the charges +1 and −1 cross 5.62 eV above the valence-band top and 4.60 eV below the conduction-band bottom, so the donor level is at least that deep. The charge of −1 may not be stable at all, since the state at a charge of 0 may lie lower. (−1/−2) isn't settled, and came out 8.92 eV above the valence-band top and 1.31 eV below the conduction-band bottom. (−2/−3) isn't settled, and came out 9.19 eV above the valence-band top and 1.04 eV below the conduction-band bottom.", "Counting from the valence-band top, the study from r²SCAN's energies, in HSE06's gap of 7.2 eV, has (+1/−1) unsettled at 3.57 eV; (−1/−2) at 6.74 eV; (−2/−3) at 6.86 eV. That puts (−1/−2) 0.47 eV and (−2/−3) 0.36 eV below HSE06's conduction-band bottom. Not all of that study's levels are settled.", "At a charge of +1, it has 1 O at 1.10 Å. At a charge of −1, it has 1 C at 1.09 Å. At a charge of −2, with one unpaired electron and 57% of the atoms' spin on one C, it has 1 C at 1.09 Å. At a charge of −3, it has 1 C at 1.09 Å.", "At a charge of −1, DD-RSH-CAM leaves a force of 1.0 eV/Å, net of any in the perfect cell, on an atom, so that state might gain up to some tenths of an eV by relaxing."]}, "run_times": {"this_property": ["Our DFT code, r²SCAN DFPT permittivity and Born charges with their ground state (10 atoms, 98 k-points, further k-points of its own for the field's response): 5 s on 16 vCPUs (AMD EPYC).", "Our DFT code, RPA@r²SCAN dielectric matrix at one q-point with its ground state (10 atoms, 4 k-points, 955 empty bands, 150 eV screening cutoff): 6 s on 16 vCPUs (AMD EPYC).", "Our DFT code, DD-RSH-CAM single point (10 atoms, 4×4×4 k-mesh): 16 s on 16 vCPUs (AMD EPYC).", "Our DFT code, DD-RSH-CAM's screened stand-in single point with band energies (10 atoms, 4×4×4 k-mesh, bands at 3 k-points): 24 s on 16 vCPUs (AMD EPYC).", "Our DFT code, r²SCAN single point (10 atoms, 98 k-points): 5 s on 4 vCPUs (AMD EPYC).", "Our DFT code, HSE06 single point with band energies (10 atoms, 4×4×4 k-mesh, bands at 3 k-points): 19 s on 16 vCPUs (AMD EPYC).", "Our DFT code, r²SCAN single point with band energies (10 atoms, 196 k-points, bands at 4 k-points): 6 s on 4 vCPUs (AMD EPYC).", "Our DFT code, r²SCAN DFPT Γ-point phonons, permittivity and Born charges with their ground state (10 atoms, 98 k-points, further k-points of its own for the field's response): 12 s on 16 vCPUs (AMD EPYC).", "pydefect, finite-size charge corrections, 29 runs: 2 to 4 s each on 4 vCPUs, summing to 69 s.", "Its runs, timed or not, include those on the perfect crystal, and the semilocal search for the defect's structures."]}}